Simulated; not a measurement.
{"formula": "CaYbSbI", "space_group": "R3m", "property": "plasma frequency and Fermi velocity", "method": {"name": "r²SCAN+rVV10", "program": "The DFT code and BoltzTraP2 26.3.1", "known_error": "In our tests on 28 metals, its plasma frequencies missed the measured ones by 13% in the median and were mostly too high, most of all in the magnets Fe and FeSn, at 1.7 and 2.6 times the measured."}, "notes": ["BoltzTraP2 interpolated the bands from 396 irreducible k-points. The sums over the Fermi surface are at 300 K, without spin–orbit coupling. The plasma frequency is Drude's, unscreened. All electrons are taken to have one mean free path λ, which isn't calculated. Correlations that make electrons heavier are left out.", "r²SCAN+rVV10 puts ytterbium's filled 4f states too high, so the real crystal may be a semiconductor, with no Fermi surface.", "The remaining notes are on the crystal's structure and ground state.", "r²SCAN binds trivalent Yb too weakly, by about 0.6 eV for each Yb atom beyond its usual error, and divalent YbCl₂ by 0.4, in our tests against measurement."], "caution": "The crystal's structure or ground state is in some doubt; see the notes after the results.", "values": {"plasma_frequency_eV": 0.63, "rms_fermi_velocity_1e5_m_per_s": 1.66, "resistivity_times_mean_free_path_1e-16_ohm_m2": 355, "lowest_plasma_frequency_eV": 0.58, "highest_plasma_frequency_eV": 0.65, "resistivity_times_mean_free_path_along_best_axis_1e-16_ohm_m2": 331, "resistivity_times_mean_free_path_along_worst_axis_1e-16_ohm_m2": 415}, "structure": {"cell": {"a": 4.553, "c": 22.079}, "sites": [["Ca", "3a", 0, 0, 0], ["Yb", "3a", 0, 0, 0.4751], ["Sb", "3a", 0, 0, 0.7384], ["I", "3a", 0, 0, 0.2357]], "relaxed_in": "r²SCAN+rVV10", "starting_structure": "a calculated one from the Open Quantum Materials Database"}, "ground_state": {"method": "r²SCAN+rVV10", "program": "dft", "energy_above_hull_meV_per_atom": 52, "magnetic_order": "none"}, "notes_on_the_results": {"notes": ["The plasma frequency is 0.65 eV in the ab plane and 0.58 along c, with a root mean square of 0.63. On their own k-mesh, these sums have 0.18 states per eV and atom at the Fermi level.", "The resistivity times λ is 331 × 10⁻¹⁶ Ω m² in the ab plane and 415 along c, with a harmonic mean of 355.", "The remaining notes are on the crystal's structure and ground state.", "r²SCAN puts ytterbium's filled 4f states too high, which often closes a gap. In that functional the crystal's electrons nearly fill whole bands, so the real one may well be a semiconductor.", "Spin–orbit coupling takes the ground state's density of states at the Fermi level from 0.30 to 5.90 per eV per atom. So large a change may come from a sharp peak, and is then unreliable."]}, "run_times": {"this_property": ["r²SCAN+rVV10 single point with band energies, 2 runs (4 atoms, 392 k-points): 26 s (bands at 58 k-points) and 44 s (bands at 169 k-points) on 4 vCPUs (Intel Xeon).", "r²SCAN+rVV10 single point with band energies, 3 runs (4 atoms, 392 k-points): from 16 s to 22 s (both of those: bands at 320 k-points) on 16 vCPUs (Intel Xeon), summing to 54 s.", "BoltzTraP2, band interpolation and Boltzmann transport, 3 runs (4 atoms, 8 bands): from 7 s (169 irreducible k-points) to 8 s (396 irreducible k-points) on 4 vCPUs (Intel Xeon), summing to 23 s.", "Together these used 21 vCPU-minutes."]}}